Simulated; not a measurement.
{"formula": "Sr2CoFeO6", "space_group": "I4/mmm", "property": "electric field gradients and quadrupole couplings", "method": {"name": "r²SCAN+U (U = 2.3 eV on Co and 2.5 eV on Fe)", "program": "dft", "known_error": "In our tests on 74 crystals, none a known magnet or with a U, 83 quadrupole couplings lay typically 10% from the measured ones, but small ones can be far off, and in four salts with nearly degenerate d orbitals Fe's Mössbauer splittings were mostly 1.6 to 3 times too large."}, "notes": ["The gradients are for atoms at rest. Vzz is the tensor's principal value of largest size. A coupling is the size of eQVzz/h, for the isotope's tabulated quadrupole moment Q (Stone, IAEA, INDC(NDS)-0833, 2021). A site's number counts its element's sites in the structure's order.", "The gradients are those of the magnetic state, whose order, uneven filling of the orbitals or slight distortion can give a site a gradient or an asymmetry that the structure's symmetry forbids. Where it makes a site's atoms differ, the largest is given. An NQR line leaves out the hyperfine field of that order, which would split it.", "The remaining notes are on the crystal's structure and ground state.", "r²SCAN+U can choose the wrong magnetic order, or give one to a crystal that really has none."], "caution": "Some of these results are doubtful; see the notes after them.", "structure": {"cell": {"a": 5.492, "c": 7.56}, "sites": [["Sr", "4d", 0, 0.5, 0.25], ["Co", "2a", 0, 0, 0], ["Fe", "2b", 0, 0, 0.5], ["O", "4e", 0, 0, 0.2367], ["O", "8h", 0.2592, 0.2592, 0]], "relaxed_in": "r²SCAN+U (U = 2.3 eV on Co and 2.5 eV on Fe)", "starting_structure": "a calculated one from the Alexandria database"}, "values": {"sites": {"Sr": {"Vzz_1e21_V_per_m2": -1.34, "asymmetry": 0.0, "isotope": "87Sr", "quadrupole_coupling_size_MHz": 9.86, "highest_NQR_line_MHz": 1.64}, "Co": {"Vzz_1e21_V_per_m2": 9.88, "asymmetry": 0.0, "Vzz_axis": "along c (towards a neighbouring O)", "isotope": "59Co", "quadrupole_coupling_size_MHz": 100, "highest_NQR_line_MHz": 21.5}, "Fe": {"Vzz_1e21_V_per_m2": 4.15, "asymmetry": 0.0}, "O1": {"Vzz_1e21_V_per_m2": 10.7, "asymmetry": 0.0, "isotope": "17O", "quadrupole_coupling_size_MHz": 6.63, "highest_NQR_line_MHz": 1.99}, "O2": {"Vzz_1e21_V_per_m2": 13.1, "asymmetry": 0.23, "isotope": "17O", "quadrupole_coupling_size_MHz": 8.12, "highest_NQR_line_MHz": 2.41}}}, "ground_state": {"method": "r²SCAN+U", "program": "dft", "energy_above_hull_meV_per_atom": 32, "magnetic_order": "ferromagnetic"}, "notes_on_the_results": {"notes": ["By Löwdin's projections, Co's d orbitals hold 6.93 electrons, and dxy + dx²−y² − (dxz + dyz)/2 − dz² is +0.63, with z along the axis of Vzz. These counts move charge from anions to cations, so they compare only between sites with like neighbours, and to about 0.03 electron. A positive imbalance makes Vzz more positive, but uneven p orbitals, which aren't counted, often outweigh it.", "At Sr, Fe, O1 and O2, a coarser mesh of k-points may change the gradient by up to a quarter, or by 0.04 × 10²¹ V/m² where it is small.", "The remaining notes are on the crystal's structure and ground state.", "The Co and Fe ions lie on a symmetry axis and, by a rough count from the net moment, may have their d level partly filled, and no run started from a Jahn–Teller distortion that alternates from ion to ion. So r²SCAN+U could have missed a gap that needs such a distortion, or an order of the orbitals or charges.", "The electrons with a U may settle in several states, and this is the lowest that a search found in this cell.", "The crystal comes out as a metal with its U, which suits insulators: a U favours moments, and an order of charges or orbitals that would open a gap can be missed."]}, "run_times": {"this_property": ["r²SCAN+U single point with electric field gradients, 2 runs (10 atoms, spin-polarised): 25 s (1,536 k-points) and 52 s (15×15×15 k-mesh) on 16 vCPUs (AMD EPYC).", "r²SCAN+U single point (10 atoms, 1,024 k-points, spin-polarised): 27 s on 16 vCPUs (AMD EPYC).", "Together these used 28 vCPU-minutes."]}}